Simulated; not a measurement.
{"formula": "Na4Zr2TiO4(CO3)4", "space_group": "C2/c", "property": "orbital make-up of the electronic states", "method": {"name": "r²SCAN, with Löwdin's projections of the states", "program": "our DFT code", "known_error": "In our tests on 61 crystals, our DFT code and VASP agreed within 0.05 eV on a centre and 1 point on a share nine times in ten, but another choice of orbitals often changes a share by 10 to 60% of itself, and typically moves a centre by 0.1 eV, or by 0.3 for an early metal's d and 0.7 for a metal's p."}, "notes": ["Our DFT code projects the states on free atoms' orbitals, made orthogonal by Löwdin's method, and our own script averages over energy, so counts and shares are approximate.", "A shell's centre is the mean energy of the middle 80% of its filled states, over all its element's atoms, and its marks are the means around their 10% and 90% points. Its count includes its share of the bonds, so a formally empty shell has one too.", "What a shell has below the lowest energy that is counted, as in the 2s bands of N, O and F, is left out, so its count can be short.", "Energies are from the valence-band top, and states are counted down to −12 eV. A shell may have gaps between its marks, so its centre is a mean and needn't be a level. Weight in a distant band can pull a mark far out, and the centre too.", "The shares of the highest filled and the lowest empty state are means over any states that are degenerate with them. Those within 0.3 eV can differ, since a flatter band nearby can outweigh that state.", "The rest of the states lies in shells that aren't named, such as most elements' outer s, or in no orbital, as between the atoms. Most metals' empty p shells aren't projected on, so their neighbours' counts and shares take in part of that weight.", "The remaining notes are on the crystal's structure and ground state.", "In a wide-gap oxide of Ti, V, Nb, Ta, Mo or W, the gap in r²SCAN is typically 0 to 15% below the measured edge of absorption, by our tests."], "values": {"filled_shells": {"Zr 4d": {"electrons_per_atom": 1.7, "centre_eV": -3.16, "lower_mark_eV": -6.6, "upper_mark_eV": -1.0}, "Ti 3d": {"electrons_per_atom": 1.9, "centre_eV": -2.83, "lower_mark_eV": -5.3, "upper_mark_eV": -1.0}, "C 2p": {"electrons_per_atom": 1.4, "centre_eV": -5.84, "lower_mark_eV": -6.6, "upper_mark_eV": -4.7}, "O 2p": {"electrons_per_atom": 4.8, "centre_eV": -2.65, "lower_mark_eV": -6.6, "upper_mark_eV": -0.4}}, "shares_within_0.3_eV_of_the_valence_band_top_percent": {"O 2p": 96, "Zr 4d": 1, "Ti 3d": 1, "the rest": 2}, "shares_within_0.3_eV_of_the_conduction_band_bottom_percent": {"Ti 3d": 73, "Zr 4d": 13, "O 2p": 11, "C 2p": 1, "the rest": 2}, "shares_of_the_highest_filled_state_percent": {"O 2p": 97, "Zr 4d": 1, "the rest": 1}, "shares_of_the_lowest_empty_state_percent": {"Ti 3d": 69, "Zr 4d": 20, "O 2p": 8, "the rest": 2}}, "structure": {"cell": {"a": 10.206, "b": 6.632, "c": 17.799, "beta": 94.19}, "sites": [["Na", "8f", 0.0987, 0.0459, 0.0816], ["Na", "8f", 0.1285, 0.4266, 0.5675], ["Zr", "8f", 0.1919, 0.2949, 0.2481], ["Ti", "4e", 0, 0.79, 0.25], ["C", "8f", 0.0954, 0.3228, 0.385], ["C", "8f", 0.1505, 0.1611, 0.9002], ["O", "8f", 0.0209, 0.2906, 0.3229], ["O", "8f", 0.0383, 0.2108, 0.8655], ["O", "8f", 0.0497, 0.3481, 0.4471], ["O", "8f", 0.1355, -0.0134, 0.2401], ["O", "8f", 0.1364, 0.3968, 0.7361], ["O", "8f", 0.1548, 0.073, 0.9622], ["O", "8f", 0.2204, 0.3208, 0.3739], ["O", "8f", 0.2407, 0.2989, 0.1316]], "relaxed_in": "r²SCAN", "starting_structure": "a measured one from the Crystallography Open Database"}, "ground_state": {"method": "r²SCAN", "program": "our DFT code", "energy_above_hull_meV_per_atom": 0, "magnetic_order": "none"}, "run_times": {"this_property": ["Our DFT code, r²SCAN single point with density of states (54 atoms, 75 k-points, 400-point k-mesh for the density of states): 2.8 min on 16 vCPUs (AMD EPYC)."]}}